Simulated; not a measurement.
{"formula": "Ge5Si11", "space_group": "P1", "property": "Pockels effect", "method": {"name": "r²SCAN perturbation theory for χ⁽²⁾, the Raman tensors, the Born charges and the vibrations at Γ, in a clamped cell at 0 K and at low optical frequency", "program": "The DFT code, with our own scripts for combining those by Veithen, Gonze and Ghosez's formula", "known_error": "In our tests on three crystals whose gaps in r²SCAN are under 1.5 eV, CdSe's r was 0.9 times the measured one, GaAs's 1.4 times, and CuCl's had the wrong sign."}, "notes": ["r is in Voigt's notation, with x along a and y in the plane of a and b. Symmetry gives the entries that aren't listed, and all change sign in the inverted crystal.", "Each largest value is over all polarisations of the light and directions of the field. The field's sense, which isn't given, is the one that makes r positive, and its parts' signs follow that.", "A field E changes the refractive index n by −n³rE/2.", "The electrons' and the ions' parts are given for the six largest entries only."], "structure": {"cell": {"a": 6.746, "b": 10.303, "c": 10.304, "alpha": 81.78, "beta": 83.73, "gamma": 70.9}, "sites": [["Ge", "1a", 0, 0, 0], ["Ge", "1a", 0.0012, 0.2508, 0.2502], ["Ge", "1a", 0.0026, 0.8747, 0.3741], ["Ge", "1a", 0.3693, 0.6746, 0.7389], ["Ge", "1a", 0.3714, 0.4253, 0.4812], ["Ge", "1a", 0.3719, 0.0438, 0.6136], ["Ge", "1a", 0.4946, 0.4347, 0.6924], ["Ge", "1a", 0.5025, 0.1852, 0.4356], ["Ge", "1a", 0.8723, 0.7317, 0.5513], ["Ge", "1a", 0.8784, 0.3564, 0.674], ["Si", "1a", 0.0007, 0.6251, 0.1264], ["Si", "1a", 0.0001, 0.375, 0.8794], ["Si", "1a", 0.3711, 0.2931, 0.8656], ["Si", "1a", 0.3738, 0.547, 0.1103], ["Si", "1a", 0.3793, 0.17, 0.2312], ["Si", "1a", 0.3799, 0.7965, 0.3584], ["Si", "1a", 0.379, 0.9192, 0.9876], ["Si", "1a", 0.4967, 0.8105, 0.562], ["Si", "1a", 0.4994, 0.3132, 0.0637], ["Si", "1a", 0.4984, 0.0608, 0.8182], ["Si", "1a", 0.5018, 0.9369, 0.188], ["Si", "1a", 0.502, 0.5654, 0.3093], ["Si", "1a", 0.5016, 0.6868, 0.9424], ["Si", "1a", 0.8707, 0.2367, 0.0467], ["Si", "1a", 0.8692, 0.9836, 0.7971], ["Si", "1a", 0.8729, 0.8577, 0.1716], ["Si", "1a", 0.8732, 0.4874, 0.2966], ["Si", "1a", 0.874, 0.608, 0.9261], ["Si", "1a", 0.878, 0.1089, 0.4239], ["Si", "1a", 0.9922, 0.7503, 0.7564], ["Si", "1a", 0.9958, 0.4991, 0.4983], ["Si", "1a", 0.9956, 0.1209, 0.6269]], "relaxed_in": "r²SCAN", "starting_structure": "a calculated one from the Open Quantum Materials Database"}, "values": {"largest_r_pm_per_V": 0.05, "largest_n3r_pm_per_V": 2.03, "largest_n3r_over_the_permittivity_along_the_field_pm_per_V": 0.16, "of_the_largest_r": {"light_polarised": "at θ = 29° from z and φ = 20° from x", "field": "at θ = 28° from z and φ = 32° from x", "electrons_part_pm_per_V": 0.04, "ions_part_pm_per_V": 0.0, "clamped_permittivity_along_the_field": 12.6}, "r_pm_per_V": {"r33": 0.02, "r53": 0.02, "r31": 0.02, "r61": 0.02, "r12": 0.01, "r22": -0.01, "r32": 0.01, "r62": 0.01, "r43": 0.01, "r21": 0.01, "r23": -0.01, "r63": 0.0, "r11": 0.0, "r41": 0.0, "r52": 0.0, "r51": 0.0, "r13": 0.0, "r42": 0.0}, "electrons_parts_pm_per_V": {"r33": 0.02, "r53": 0.02, "r31": 0.02, "r61": 0.02, "r12": 0.02, "r22": -0.02}, "ions_parts_pm_per_V": {"r33": 0.0, "r53": 0.0, "r31": 0.0, "r61": 0.0, "r12": 0.0, "r22": 0.0}, "refractive_indices_for_light_polarised": {"at θ = 76° from z and φ = 127° from x": 3.548, "at θ = 70° from z and φ = 32° from x": 3.549, "at θ = 25° from z and φ = −109° from x": 3.555}}, "ground_state": {"method": "r²SCAN", "program": "dft", "energy_above_hull_meV_per_atom": 7, "magnetic_order": "none"}, "notes_on_the_results": {"notes": ["The electrons' response keeps r²SCAN's own gap, which is about 0.9 eV on its k-mesh, though a mesh can miss the band edges. The cell is clamped, as above its acoustic resonances, so the part that a piezoelectric strain adds is left out.", "The product n³r is largest for about the same light and field as r.", "The ratio of n³r to the clamped permittivity along the field is largest for about the same light and field as r.", "The remaining notes are on the crystal's structure and ground state.", "At its size, the gap in r²SCAN is typically 20 to 40% too narrow, by our tests, and can be under half the real one."]}, "run_times": {"this_property": ["r²SCAN DFPT Raman tensors and χ⁽²⁾ with their ground state (32 atoms, 36 k-points, 96-point k-mesh for the density and further k-points of its own for the field's response): 43 min on 16 vCPUs (AMD EPYC).", "r²SCAN DFPT Γ-point phonons, permittivity and Born charges with their ground state (32 atoms, 40 k-points, 105-point k-mesh for the density and further k-points of its own for the field's response): 24 min on 16 vCPUs (AMD EPYC).", "Together these used 18 vCPU-hours."]}}